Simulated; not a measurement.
{"series": "Zn in place of Al at the grain boundaries of IrAl (CsCl type)", "what_changes": "the boundary", "about": "These values are gathered from the members' own records, and the series may have further members that aren't given here. A pair of members is compared in the methods that have both. The methods disagree on it if two put it in opposite orders, each by more than any stated margin, and it's otherwise too close to tell if one is within that margin. Signs are counted likewise. A percentage is null where the mean size is within the margin. Agreement between methods doesn't show that they're right.", "quantities": [{"quantity": "segregation energy, in eV: the guest's lowest form at the boundary less its lowest in the bulk, so negative where it's bound", "methods_and_checks": ["r²SCAN relaxations, from a learned potential's search, with the other methods as single points on those structures, scaled to their own lattices. They're at 0 K, with one guest in a small periodic cell. A guest is kept to its named sort of site, in the bulk too, though it may prefer another. In our tests on 6 cases in conducting compounds, twice the area moved the lowest segregation energy by 0.03 eV on average (3% of the mean size, and at most 0.05 eV), and the change in the work of separation by 0.02 eV on average (2% of the mean size, and at most 0.03 eV). Harder searches on other potentials found a form over 0.05 eV lower, in the bulk or at the boundary, in 1 of 20 random cases, and on the faces in 1 of 20. The wider cells were of NiAl, RuAl and TiN, the searches were in those, ZrN and TaN, and neither had a silicide or an antisite. Too few measurements could be compared to pass or fail our segregation energies in conducting compounds. Against the only one, a loosely measured free energy in NiAl, r²SCAN bound the guest too strongly, by 438% of the measured size."], "members": [{"member": "Σ3 (112)[1-10] symmetric tilt boundary", "r²SCAN": -0.04, "PBEsol": -0.04, "RPBE": -0.03}, {"member": "Σ3 (111)[1-10] symmetric tilt boundary", "r²SCAN": 0.25, "PBEsol": 0.29, "RPBE": 0.14}], "agreement": {"margin": 0.05, "all methods": {"on_each_member's_sign": {"agree": 1, "disagree": 0, "too_close_to_tell": 1}, "on_each_pair's_order": {"agree": 1, "disagree": 0}}, "PBEsol against r²SCAN": {"on_each_member's_sign": {"agree": 1, "disagree": 0, "too_close_to_tell": 1}, "on_each_pair's_order": {"agree": 1, "disagree": 0}, "mean_difference": 0.02, "mean_absolute_difference_as_percent_of_the_mean_size": 13.8, "mean_absolute_difference_in_changes_between_members_as_percent_of_their_mean_size": 13.8}, "RPBE against r²SCAN": {"on_each_member's_sign": {"agree": 1, "disagree": 0, "too_close_to_tell": 1}, "on_each_pair's_order": {"agree": 1, "disagree": 0}, "mean_difference": -0.05, "mean_absolute_difference_as_percent_of_the_mean_size": 41.4, "mean_absolute_difference_in_changes_between_members_as_percent_of_their_mean_size": 41.4}}}, {"quantity": "change in the ideal work of separation, in eV for each guest, when the boundary is parted into two free faces, with the guest in its lowest form on or just under either face", "methods_and_checks": ["r²SCAN relaxations, from a learned potential's search, with the other methods as single points on those structures, scaled to their own lattices. They're at 0 K, with one guest in a small periodic cell. A guest is kept to its named sort of site, in the bulk too, though it may prefer another. In our tests on 6 cases in conducting compounds, twice the area moved the lowest segregation energy by 0.03 eV on average (3% of the mean size, and at most 0.05 eV), and the change in the work of separation by 0.02 eV on average (2% of the mean size, and at most 0.03 eV). Harder searches on other potentials found a form over 0.05 eV lower, in the bulk or at the boundary, in 1 of 20 random cases, and on the faces in 1 of 20. The wider cells were of NiAl, RuAl and TiN, the searches were in those, ZrN and TaN, and neither had a silicide or an antisite. Too few measurements could be compared to pass or fail our changes to cohesion in conducting compounds. r²SCAN had the right sign for 0 of 2 guests that mechanical tests find to strengthen NiAl's boundaries, or for 2 of 2 with the guest left where the cut finds it. No other compound was checked."], "members": [{"member": "Σ3 (112)[1-10] symmetric tilt boundary", "r²SCAN": 0.25, "PBEsol": 0.23, "RPBE": 0.07}, {"member": "Σ3 (111)[1-10] symmetric tilt boundary", "note": "So its faces are metastable, and the value of a guest that disturbs them is unsure by up to about 0.3 eV.", "r²SCAN": 0.07, "PBEsol": -0.01, "RPBE": -0.08}], "agreement": {"margin": 0.05, "all methods": {"on_each_member's_sign": {"agree": 1, "disagree": 1}, "on_each_pair's_order": {"agree": 1, "disagree": 0}}, "PBEsol against r²SCAN": {"on_each_member's_sign": {"agree": 1, "disagree": 0, "too_close_to_tell": 1}, "on_each_pair's_order": {"agree": 1, "disagree": 0}, "mean_difference": -0.05, "mean_absolute_difference_as_percent_of_the_mean_size": 31.2, "mean_absolute_difference_in_changes_between_members_as_percent_of_their_mean_size": 33.3}, "RPBE against r²SCAN": {"on_each_member's_sign": {"agree": 1, "disagree": 1}, "on_each_pair's_order": {"agree": 1, "disagree": 0}, "mean_difference": -0.165, "mean_absolute_difference_as_percent_of_the_mean_size": 103.1, "mean_absolute_difference_in_changes_between_members_as_percent_of_their_mean_size": 16.7}}}]}